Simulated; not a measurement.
{"material": "amorphous SiO₂/largely crystalline HfO₂ with an oxide layer of 50% B and 50% Sc, at 10.9×10¹⁴ cations/cm²", "family": "thinner and thicker dipole layers between amorphous silica and largely crystalline hafnia", "design": {"dopant": "Sc", "codopant": "B", "share": 50, "cations": 12}, "added_cations_1e14_per_cm2": {"B": 5.44, "Sc": 5.44}, "method": "Learned potentials made this structure. NEP89 quenched the two films, and PET-MAD relaxed them, and then, with every mass set to 25 u, melted the middle of the stack at 5000 K, held it at 3200 K for 4.5 ps, cooled it to 1400 K in 9 ps and then to 100 K, and relaxed it. r²SCAN at 500 eV (PAW, Γ point, dipole correction) then relaxed it for up to 12 steps, towards 0.12 eV/Å. Atoms tagged 0 stayed where the potentials put them, and those tagged 2 moved as one body. The undoped stacks' and crystalline oxides' values were calculated beforehand in the DFT code, with the same PAW files. A threshold shift is the vacuum step of a blank, which is the same stack with a layer of HfO₂, less this stack's. The blank's layer has as many cations as this one. What HSE06 adds to the blank is taken from a blank with eight. No cell was tested for whether bonds still join the silica to the hafnia.", "check_against_measurements": "At this dose the method failed its check. With La, Al and Y, mean shifts from the blank were 0.37 V off, where predicting no shift gives 0.29, though the three came out in the measured order. From the stack with no layer, which wasn't the check's zero, they were 0.20 V off. The measured values were interpolated or scaled from other doses, and the other elements and quantities are unchecked at this one. No measured shift was compared for B. Measured with Sc alone, in other stacks: −0.05 V for a whole film of its oxide, with fixed charge taken out (Adachi et al., ECS Transactions 11(4), 157, 2007).", "limits": "There is no silicon channel, gate metal or fixed charge, and the layer was put at the interface by hand. The potentials have no explicit long-range electrostatics. PET-MAD's energies favour large dipoles more than r²SCAN's do, so it probably exaggerates differences between layers. The slab's free faces can set its gap. The melt's height is fixed by an assumed volume for each oxide, which the added thickness mostly repeats.", "note": "This is one small glass. Its step scatters from glass to glass by 0.6 to 1.2 V, depending on the layer, so only the mean of many is a prediction. A state's shares are as the DFT code divides it among the atoms, and another division would give other shares.", "zero_of_the_shifts": "The blank only adds HfO₂ to HfO₂, which should shift nothing, yet its vacuum step lies 0.41 ± 0.05 V from that of the stack with no layer, for an unknown cause. So the zero of these shifts is unsure by about that much, and those from the blank were mostly more negative than the measured ones. This layer's mean shift is negative from the blank and positive from the stack with no layer, so the calculation doesn't show which way it moves a threshold.", "threshold_shift_of_all_cells_V": {"mean": -0.246, "standard_error": 0.081, "cells": 127, "mean_from_the_stack_with_no_layer": 0.161}, "r2SCAN": {"vacuum_step_hafnia_less_silica_eV": -2.221, "slab_gap_eV": 3.846, "highest_filled_state_shares": {"O": 0.94, "Si": 0.01, "Hf": 0.0, "B": 0.02, "Sc": 0.03}, "lowest_empty_state_shares": {"O": 0.39, "Si": 0.0, "Hf": 0.56, "B": 0.0, "Sc": 0.04}, "threshold_shift_V": -0.058, "largest_force_left_eV_per_angstrom": 0.103, "dopants": {"B": {"effective_coordination_number": 2.98, "oxygen_bond_angstrom": 1.375, "share_of_its_oxygens_on_Si": 0.31, "share_of_its_oxygens_on_Hf": 0.38}, "Sc": {"effective_coordination_number": 4.64, "oxygen_bond_angstrom": 2.062, "share_of_its_oxygens_on_Si": 0.18, "share_of_its_oxygens_on_Hf": 0.59}}, "Si_O_Si_bridges": 43, "oxygens_on_one_Si": 10, "O_O_bonds": 0}, "structure_from_the_learned_potentials": {"cell_angstrom": [10.5, 10.5, 30.0], "elements": "O O O Si O O Si O O Si Si Si O O Si Si O Si O Si O Si Si Si O O Si O Si O O O Si Si O O Si O O Si O O Si O O O O O O O O O O Si O Si Si O O Si O O O O O O O O Si O O O O Hf Hf O O O O O O O O Hf Hf O O Hf O O O Hf O O O O Hf Hf O O O O Hf O Hf O O O Hf O Hf Hf O O O O O Hf Hf Hf O O O Hf Hf O O Hf O Hf O O O Hf O Hf O O O O Hf O Hf O O O B Sc O B Sc O O B O O O O O O B B Sc O O O Sc O O O O Sc B Sc", "tags": "011011110011110001000010000011011101011110111101000011001110011110001010212112212221211212111111112222111222212212111221122122111222221121122211111111111111111111111111111111", "positions_angstrom": [[9.99, 1.163, 5.497], [6.978, 1.017, 11.208], [2.637, 7.372, 19.109], [6.334, 0.602, 7.287], [10.187, 8.131, 9.454], [9.427, 8.449, 15.15], [9.446, 3.49, 11.274], [0.411, 9.51, 11.432], [8.33, 4.993, 7.99], [7.31, 4.896, 9.254], [0.036, 1.669, 9.354], [4.269, 8.624, 9.98], [8.242, 9.289, 10.688], [0.164, 2.938, 10.346], [10.016, 8.405, 7.878], [2.273, 7.023, 7.107], [2.165, 5.665, 6.209], [5.693, 6.274, 11.443], [5.89, 4.426, 8.573], [10.462, 2.546, 6.286], [2.137, 4.033, 8.278], [7.879, 7.685, 6.064], [3.941, 3.809, 11.606], [8.198, 4.75, 6.373], [9.816, 9.944, 7.377], [5.176, 10.099, 6.735], [4.969, 8.501, 6.957], [7.59, 0.715, 6.269], [7.586, 1.553, 12.641], [6.796, 6.098, 10.248], [8.616, 7.689, 7.501], [4.357, 2.222, 11.585], [1.279, 5.096, 12.202], [9.67, 8.539, 10.961], [2.608, 6.528, 8.632], [8.196, 3.999, 10.334], [9.007, 10.452, 6.052], [2.548, 4.052, 12.45], [3.676, 4.374, 10.116], [7.782, 0.199, 10.058], [2.64, 0.289, 11.802], [3.49, 7.952, 6.513], [3.475, 6.959, 15.46], [9.45, 7.458, 12.111], [9.116, 1.008, 9.685], [7.882, 0.358, 13.691], [8.546, 9.016, 5.3], [10.206, 4.547, 12.267], [6.987, 0.029, 8.652], [0.841, 7.789, 7.156], [8.214, 6.169, 5.53], [1.482, 3.083, 5.926], [1.248, 6.223, 13.341], [4.234, 0.596, 11.791], [6.249, 7.796, 6.219], [5.566, 3.624, 7.174], [2.429, 5.132, 9.44], [4.541, 7.311, 10.906], [1.261, 0.639, 9.548], [2.477, 4.132, 6.694], [10.492, 2.224, 7.869], [8.967, 2.317, 12.262], [4.84, 10.022, 10.678], [2.664, 8.95, 9.915], [10.442, 1.598, 17.589], [5.664, 2.043, 7.487], [4.088, 3.887, 6.546], [4.992, 8.235, 8.546], [1.727, 10.063, 10.676], [6.736, 4.058, 6.126], [1.41, 5.534, 10.627], [9.41, 3.754, 5.943], [3.659, 0.373, 22.686], [1.361, 8.95, 19.166], [2.247, 5.63, 23.171], [2.776, 2.353, 17.282], [2.264, 0.312, 19.067], [8.867, 2.132, 24.651], [8.869, 9.127, 24.652], [2.572, 5.594, 21.094], [1.132, 0.381, 22.886], [6.383, 3.882, 22.886], [0.81, 9.131, 24.698], [6.584, 5.499, 19.318], [10.163, 0.38, 24.278], [5.466, 5.671, 17.443], [4.362, 7.08, 14.102], [2.248, 9.13, 23.171], [5.006, 0.731, 18.617], [8.868, 5.632, 24.653], [0.89, 8.977, 17.157], [3.968, 4.107, 17.214], [10.282, 1.918, 20.391], [5.988, 8.832, 14.314], [2.717, 4.255, 18.887], [10.285, 5.638, 20.938], [3.999, 7.512, 20.58], [1.311, 2.32, 18.856], [8.911, 7.375, 22.693], [3.618, 9.128, 24.644], [8.911, 0.376, 22.695], [0.809, 2.131, 24.699], [3.785, 0.394, 20.506], [2.532, 9.117, 21.029], [3.855, 3.917, 20.604], [6.384, 0.383, 22.885], [3.658, 3.877, 22.688], [1.13, 3.88, 22.883], [4.911, 7.38, 24.273], [0.192, 4.008, 19.085], [7.499, 9.131, 23.179], [2.246, 2.131, 23.17], [5.393, 7.52, 18.797], [6.057, 2.13, 24.699], [7.838, 8.981, 17.247], [2.839, 10.027, 16.22], [7.763, 3.798, 19.137], [4.91, 0.379, 24.271], [10.163, 3.88, 24.277], [4.119, 0.903, 16.838], [2.514, 2.274, 20.823], [1.132, 7.38, 22.885], [6.384, 7.382, 22.888], [6.476, 2.119, 19.51], [4.911, 3.88, 24.272], [6.058, 5.63, 24.7], [5.041, 9.283, 20.502], [9.158, 7.292, 20.544], [5.078, 5.697, 20.643], [7.498, 2.131, 23.178], [3.616, 2.128, 24.641], [3.618, 5.632, 24.643], [0.811, 5.629, 24.698], [10.163, 7.379, 24.277], [7.649, 0.475, 19.172], [9.278, 3.836, 20.553], [3.66, 7.376, 22.686], [7.797, 2.155, 21.102], [7.768, 5.613, 21.038], [8.908, 3.879, 22.695], [7.498, 5.631, 23.18], [6.057, 9.132, 24.699], [9.032, 0.378, 20.632], [5.058, 2.05, 20.9], [10.274, 9.294, 20.351], [2.126, 7.872, 15.471], [9.557, 2.188, 16.724], [8.092, 9.942, 15.426], [6.615, 2.591, 13.389], [1.942, 9.004, 16.262], [1.264, 5.684, 19.52], [7.63, 4.252, 15.78], [5.084, 2.709, 16.321], [8.923, 4.545, 16.019], [4.797, 0.172, 13.265], [7.927, 7.041, 18.931], [5.691, 0.329, 15.49], [5.138, 4.85, 12.035], [5.219, 3.714, 18.972], [8.482, 1.478, 16.185], [5.475, 10.13, 14.307], [5.067, 6.975, 17.57], [6.85, 2.523, 15.286], [7.812, 8.996, 20.948], [9.406, 5.866, 15.895], [6.31, 7.081, 12.741], [9.981, 6.896, 13.902], [9.798, 3.528, 16.407], [0.013, 7.249, 18.894], [4.409, 7.675, 16.639], [3.214, 5.434, 15.937], [6.83, 9.052, 19.07], [5.546, 7.653, 13.707], [9.368, 7.642, 17.028]]}, "structure_after_r2SCAN": {"cell_angstrom": [10.5, 10.5, 30.0], "elements": "O O O Si O O Si O O Si Si Si O O Si Si O Si O Si O Si Si Si O O Si O Si O O O Si Si O O Si O O Si O O Si O O O O O O O O O O Si O Si Si O O Si O O O O O O O O Si O O O O Hf Hf O O O O O O O O Hf Hf O O Hf O O O Hf O O O O Hf Hf O O O O Hf O Hf O O O Hf O Hf Hf O O O O O Hf Hf Hf O O O Hf Hf O O Hf O Hf O O O Hf O Hf O O O O Hf O Hf O O O B Sc O B Sc O O B O O O O O O B B Sc O O O Sc O O O O Sc B Sc", "tags": "011011110011110001000010000011011101011110111101000011001110011110001010212112212221211212111111112222111222212212111221122122111222221121122211111111111111111111111111111111", "positions_angstrom": [[9.99, 1.163, 5.497], [6.969, 1.128, 11.079], [2.746, 7.548, 18.775], [6.334, 0.602, 7.287], [10.197, 8.167, 9.449], [9.508, 8.559, 14.938], [9.494, 3.545, 11.25], [0.417, 9.542, 11.435], [8.33, 4.993, 7.99], [7.31, 4.896, 9.254], [0.066, 1.686, 9.351], [4.268, 8.629, 9.969], [8.246, 9.338, 10.719], [0.2, 2.97, 10.327], [10.016, 8.405, 7.878], [2.273, 7.023, 7.107], [2.165, 5.665, 6.209], [5.712, 6.3, 11.401], [5.89, 4.426, 8.573], [10.462, 2.546, 6.286], [2.137, 4.033, 8.278], [7.879, 7.685, 6.064], [3.981, 3.831, 11.564], [8.198, 4.75, 6.373], [9.816, 9.944, 7.377], [5.176, 10.099, 6.735], [4.969, 8.501, 6.957], [7.59, 0.715, 6.269], [7.564, 1.692, 12.485], [6.804, 6.12, 10.208], [8.616, 7.689, 7.501], [4.374, 2.244, 11.502], [1.34, 5.09, 12.177], [9.677, 8.58, 10.936], [2.608, 6.528, 8.632], [8.219, 4.034, 10.344], [9.007, 10.452, 6.052], [2.589, 4.032, 12.42], [3.71, 4.419, 10.088], [7.807, 0.226, 10.023], [2.651, 0.312, 11.793], [3.49, 7.952, 6.513], [3.438, 7.141, 15.148], [9.487, 7.442, 12.026], [9.159, 1.006, 9.679], [7.773, 0.507, 13.559], [8.546, 9.016, 5.3], [10.262, 4.573, 12.274], [6.987, 0.029, 8.652], [0.841, 7.789, 7.156], [8.214, 6.169, 5.53], [1.482, 3.083, 5.926], [1.374, 6.248, 13.279], [4.241, 0.626, 11.738], [6.249, 7.796, 6.219], [5.566, 3.624, 7.174], [2.438, 5.134, 9.423], [4.54, 7.317, 10.889], [1.295, 0.661, 9.543], [2.477, 4.132, 6.694], [10.492, 2.224, 7.869], [9.016, 2.351, 12.215], [4.849, 10.028, 10.657], [2.664, 8.956, 9.918], [10.545, 1.72, 17.341], [5.664, 2.043, 7.487], [4.088, 3.887, 6.546], [4.992, 8.235, 8.546], [1.739, 10.078, 10.67], [6.736, 4.058, 6.126], [1.429, 5.528, 10.613], [9.41, 3.754, 5.943], [3.816, 0.544, 22.327], [1.482, 9.138, 18.835], [2.403, 5.801, 22.812], [2.823, 2.545, 16.947], [2.434, 0.481, 18.694], [9.024, 2.302, 24.292], [9.026, 9.298, 24.293], [2.716, 5.765, 20.747], [1.288, 0.551, 22.527], [6.539, 4.052, 22.527], [0.966, 9.302, 24.339], [6.705, 5.648, 18.919], [10.32, 0.55, 23.919], [5.494, 5.866, 17.11], [4.326, 7.324, 13.812], [2.404, 9.301, 22.813], [5.11, 0.903, 18.315], [9.025, 5.802, 24.294], [0.938, 9.218, 16.873], [4.034, 4.276, 16.852], [10.418, 2.1, 20.084], [6.078, 8.924, 14.162], [2.84, 4.439, 18.553], [10.414, 5.813, 20.603], [4.128, 7.684, 20.221], [1.437, 2.504, 18.536], [9.067, 7.545, 22.335], [3.774, 9.299, 24.285], [9.068, 0.546, 22.336], [0.965, 2.302, 24.34], [3.931, 0.571, 20.156], [2.669, 9.298, 20.676], [3.995, 4.095, 20.243], [6.54, 0.553, 22.527], [3.814, 4.048, 22.329], [1.286, 4.051, 22.524], [5.067, 7.551, 23.914], [0.311, 4.183, 18.751], [7.656, 9.302, 22.82], [2.402, 2.302, 22.812], [5.483, 7.736, 18.432], [6.213, 2.301, 24.34], [7.945, 9.15, 17.0], [2.868, 10.219, 15.859], [7.886, 3.959, 18.79], [5.067, 0.55, 23.913], [10.32, 4.05, 23.918], [4.145, 1.055, 16.561], [2.652, 2.442, 20.471], [1.289, 7.55, 22.526], [6.541, 7.552, 22.529], [6.597, 2.291, 19.16], [5.067, 4.051, 23.913], [6.214, 5.8, 24.341], [5.175, 9.454, 20.191], [9.267, 7.451, 20.191], [5.214, 5.869, 20.256], [7.654, 2.302, 22.819], [3.772, 2.299, 24.283], [3.774, 5.802, 24.284], [0.967, 5.8, 24.339], [10.32, 7.55, 23.918], [7.758, 0.652, 18.841], [9.399, 4.013, 20.204], [3.816, 7.547, 22.328], [7.93, 2.333, 20.748], [7.892, 5.779, 20.673], [9.065, 4.049, 22.336], [7.655, 5.802, 22.821], [6.214, 9.303, 24.34], [9.165, 0.563, 20.271], [5.201, 2.24, 20.568], [10.401, 9.483, 20.011], [2.086, 8.049, 15.192], [9.677, 2.305, 16.457], [8.226, 10.078, 15.219], [6.631, 2.782, 13.2], [1.96, 9.213, 15.946], [1.389, 5.86, 19.185], [7.712, 4.342, 15.653], [5.124, 2.837, 16.005], [9.017, 4.638, 15.804], [4.827, 0.269, 13.215], [8.055, 7.168, 18.56], [5.786, 0.399, 15.391], [5.158, 4.885, 12.014], [5.338, 3.873, 18.599], [8.595, 1.602, 15.953], [5.571, 10.215, 14.198], [5.096, 7.172, 17.232], [6.934, 2.615, 15.08], [7.944, 9.16, 20.596], [9.486, 5.964, 15.693], [6.384, 7.117, 12.662], [10.1, 6.954, 13.782], [9.934, 3.63, 16.1], [0.133, 7.421, 18.58], [4.374, 7.85, 16.337], [3.218, 5.612, 15.632], [6.918, 9.251, 18.752], [5.593, 7.783, 13.535], [9.439, 7.769, 16.793]]}, "run_times": ["melt and quench of 2 cells with the learned potential PET-MAD, 64 runs (174 atoms): 3,039 to 5,379 s each on 4 vCPUs (AMD EPYC).", "r²SCAN relaxation, 127 runs (174 atoms): 98 to 826 s each on 16 vCPUs (AMD EPYC, Intel Xeon).", "HSE06 single point, 4 runs (174 atoms): 584 to 919 s each on 16 vCPUs (AMD EPYC, Intel Xeon)."]}